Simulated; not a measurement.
{"formula": "Sr4Nb3O10(PO4)", "space_group": "P1", "property": "orbital make-up of the electronic states", "method": {"name": "r²SCAN, with Löwdin's projections of the states", "program": "our DFT code", "known_error": "In our tests on 61 crystals, our DFT code and VASP agreed within 0.05 eV on a centre and 1 point on a share nine times in ten, but another choice of orbitals often changes a share by 10 to 60% of itself, and typically moves a centre by 0.1 eV, or by 0.3 for an early metal's d and 0.7 for a metal's p."}, "notes": ["Our DFT code projects the states on free atoms' orbitals, made orthogonal by Löwdin's method, and our own script averages over energy, so counts and shares are approximate.", "A shell's centre is the mean energy of the middle 80% of its filled states, over all its element's atoms, and its marks are the means around their 10% and 90% points. Its count includes its share of the bonds, so a formally empty shell has one too.", "What a shell has below the lowest energy that is counted, as in the 2s bands of N, O and F, is left out, so its count can be short.", "Energies are from the valence-band top, and states are counted down to −12 eV. A shell may have gaps between its marks, so its centre is a mean and needn't be a level. Weight in a distant band can pull a mark far out, and the centre too.", "The shares of the highest filled and the lowest empty state are means over any states that are degenerate with them. Those within 0.3 eV can differ, since a flatter band nearby can outweigh that state.", "The rest of the states lies in shells that aren't named, such as most elements' outer s, or in no orbital, as between the atoms. Most metals' empty p shells aren't projected on, so their neighbours' counts and shares take in part of that weight.", "The empty d shell of Sr is projected on for the shares, and not for the counts.", "The d shell of Sr is wide enough to take in part of the neighbours' states, so its weight in the filled states can be too high.", "The remaining notes are on the crystal's structure and ground state.", "The gap in r²SCAN is typically 20 to 30% too narrow, by our tests."], "caution": "The crystal's structure or ground state is in some doubt; see the notes after the results.", "structure": {"cell": {"a": 4.077, "b": 5.676, "c": 13.173, "alpha": 95.18, "beta": 97.87, "gamma": 90.85}, "sites": [["Sr", "1a", 0, 0, 0], ["Sr", "1a", 0.1244, 0.5549, 0.2396], ["Sr", "1a", 0.2796, 0.0986, 0.5546], ["Sr", "1a", 0.8257, 0.6454, 0.7341], ["Nb", "1a", 0.5156, 0.4924, 0.0153], ["Nb", "1a", 0.6072, 0.0443, 0.2371], ["Nb", "1a", 0.7545, 0.5876, 0.4595], ["P", "1a", 0.2826, 0.1394, 0.7929], ["O", "1a", 0.0473, 0.4723, 0.027], ["O", "1a", 0.1327, 1.0246, 0.2225], ["O", "1a", 0.2208, 0.5829, 0.4386], ["O", "1a", 0.3169, 0.3544, 0.7314], ["O", "1a", 0.3653, 0.9165, 0.7265], ["O", "1a", 0.5304, 0.6982, 0.9186], ["O", "1a", 0.4671, 0.1961, 0.9069], ["O", "1a", 0.5918, 0.7194, 0.1339], ["O", "1a", 0.593, 0.2043, 0.1085], ["O", "1a", 0.6811, 0.8183, 0.3365], ["O", "1a", 0.6673, 0.3319, 0.32], ["O", "1a", 0.7776, 0.8385, 0.5576], ["O", "1a", 0.769, 0.3538, 0.5476], ["O", "1a", 0.9335, 0.0895, 0.814]], "relaxed_in": "r²SCAN", "starting_structure": "a calculated one from the Materials Project"}, "values": {"filled_shells": {"Nb 4d": {"electrons_per_atom": 2.6, "centre_eV": -4.13, "lower_mark_eV": -5.3, "upper_mark_eV": -2.6}, "P 3p": {"electrons_per_atom": 1.0, "centre_eV": -5.3, "lower_mark_eV": -6.4, "upper_mark_eV": -3.1}, "O 2p": {"electrons_per_atom": 5.0, "centre_eV": -2.77, "lower_mark_eV": -5.1, "upper_mark_eV": -1.1}}, "shares_within_0.3_eV_of_the_valence_band_top_percent": {"O 2p": 96, "Sr 4d": 2, "the rest": 1}, "shares_within_0.3_eV_of_the_conduction_band_bottom_percent": {"Nb 4d": 78, "O 2p": 17, "Sr 4d": 2, "the rest": 2}, "shares_of_the_highest_filled_state_percent": {"O 2p": 97, "Sr 4d": 2, "the rest": 1}, "shares_of_the_lowest_empty_state_percent": {"Nb 4d": 78, "O 2p": 18, "Sr 4d": 2, "the rest": 1}}, "ground_state": {"method": "r²SCAN", "program": "our DFT code", "energy_above_hull_meV_per_atom": 63, "magnetic_order": "none"}, "notes_on_the_results": {"notes": ["The remaining notes are on the crystal's structure and ground state.", "The crystal's relaxation moved far from the starting structure."]}, "run_times": {"this_property": ["Our DFT code, r²SCAN single point with density of states, 2 runs (22 atoms, 90 k-points, 700-point k-mesh for the density of states): 2.5 to 2.6 min each on 16 vCPUs (AMD EPYC).", "Of these, the runs added for the analysis of the shells (methods run: r²SCAN) used 41 vCPU-minutes.", "Of these, the runs added for the analysis of the band edges (methods run: r²SCAN) used 41 vCPU-minutes.", "A calculation may also rest on runs that weren't added for it."]}}